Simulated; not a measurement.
{"series": "HCl splitting across the bonds of amorphous SiOCN with 11% H", "what_changes": "the bond", "about": "These values are gathered from the members' own records, and the series may have further members that aren't given here. A pair of members is compared in the methods that have both. The methods disagree on it if two put it in opposite orders, each by more than any stated margin, and it's otherwise too close to tell if one is within that margin. Signs are counted likewise. A percentage is null where the mean size is within the margin. Agreement between methods doesn't show that they're right.", "quantities": [{"quantity": "the lowest top over the free gas, in eV", "methods_and_checks": ["Plane-wave PAW DFT in VASP 6.6.1, at Γ, in periodic amorphous cells with no surface, which a learned potential quenched or annealed and DFT relaxed. The learned potential PET-MAD searched the bonds, and r²SCAN+rVV10 repeated a few. The other methods are single points at its structures. A molecule H–Y splits across a bond M–X, to give M–Y and X–H. It reacts, with no second one to help it, and energies have no zero-point term. A top is a path's highest saddle, and its barrier counts from the lowest minimum found before it, inside the film. A lowest value is among the few bonds that DFT repeated, and a typical one is a mean over about three near the potential's median. Energies over the free gas include the strain of making room in a cell of fixed volume, which a surface would spare, and which can outweigh the bonds' own energies in a dense film or for a large molecule. At a metal, Y usually ends among several cations, of which M is only one and needn't be the nearest, so a film's different bonds can give much the same products. In a silicate X may have no second Si, so that the reaction there cuts no bridge between two Si. These reactions missed our thin check against measurements: the lowest energies of reaction were about 1.1 eV (530%) too low, the measured ones lay between our lowest and typical ones, and one of three orders was wrong. In small molecules all four functionals put such tops about 0.2 eV (15%) under CCSD(T)'s, so their agreement doesn't bound the error. A typical value is also unsure by about 0.2 eV (11 to 27%), from the choice of bonds. In films with a metal, a harder search moved values by up to 0.4 eV (about half their size), and a large molecule's typical ones by far more."], "members": [{"member": "Si–C", "note": "With the gas taken from the path's start, the film relaxes to a form 0.72 eV over its first, so energies over the bare film may be too high by as much, and the barrier off by as much. The path's stretches weren't all joined by saddles' own descents, so it may have a further hump.", "r²SCAN+rVV10": 0.71, "r²SCAN": 0.98, "rev-vdW-DF2": 1.12, "PBE0-D3(BJ)": 0.63}, {"member": "Si–N", "note": "M and X stay bonded.", "r²SCAN+rVV10": -0.48, "r²SCAN": -0.22, "rev-vdW-DF2": -0.46, "PBE0-D3(BJ)": -0.49}, {"member": "Si–O", "r²SCAN+rVV10": 0.35, "r²SCAN": 0.65, "rev-vdW-DF2": 0.38, "PBE0-D3(BJ)": 0.41}], "agreement": {"margin": 0.1, "all methods": {"on_each_member's_sign": {"agree": 3, "disagree": 0}, "on_each_pair's_order": {"agree": 3, "disagree": 0}}, "r²SCAN against r²SCAN+rVV10": {"on_each_member's_sign": {"agree": 3, "disagree": 0}, "on_each_pair's_order": {"agree": 3, "disagree": 0}, "mean_difference": 0.277, "mean_absolute_difference_as_percent_of_the_mean_size": 53.9, "mean_absolute_difference_in_changes_between_members_as_percent_of_their_mean_size": 3.4}, "rev-vdW-DF2 against r²SCAN+rVV10": {"on_each_member's_sign": {"agree": 3, "disagree": 0}, "on_each_pair's_order": {"agree": 3, "disagree": 0}, "mean_difference": 0.153, "mean_absolute_difference_as_percent_of_the_mean_size": 29.9, "mean_absolute_difference_in_changes_between_members_as_percent_of_their_mean_size": 32.8}, "PBE0-D3(BJ) against r²SCAN+rVV10": {"on_each_member's_sign": {"agree": 3, "disagree": 0}, "on_each_pair's_order": {"agree": 3, "disagree": 0}, "mean_difference": -0.01, "mean_absolute_difference_as_percent_of_the_mean_size": 9.7, "mean_absolute_difference_in_changes_between_members_as_percent_of_their_mean_size": 11.8}}}, {"quantity": "the barrier at the bond with the lowest top, in eV", "methods_and_checks": ["Plane-wave PAW DFT in VASP 6.6.1, at Γ, in periodic amorphous cells with no surface, which a learned potential quenched or annealed and DFT relaxed. The learned potential PET-MAD searched the bonds, and r²SCAN+rVV10 repeated a few. The other methods are single points at its structures. A molecule H–Y splits across a bond M–X, to give M–Y and X–H. It reacts, with no second one to help it, and energies have no zero-point term. A top is a path's highest saddle, and its barrier counts from the lowest minimum found before it, inside the film. A lowest value is among the few bonds that DFT repeated, and a typical one is a mean over about three near the potential's median. Energies over the free gas include the strain of making room in a cell of fixed volume, which a surface would spare, and which can outweigh the bonds' own energies in a dense film or for a large molecule. At a metal, Y usually ends among several cations, of which M is only one and needn't be the nearest, so a film's different bonds can give much the same products. In a silicate X may have no second Si, so that the reaction there cuts no bridge between two Si. These reactions missed our thin check against measurements: the lowest energies of reaction were about 1.1 eV (530%) too low, the measured ones lay between our lowest and typical ones, and one of three orders was wrong. In small molecules all four functionals put such tops about 0.2 eV (15%) under CCSD(T)'s, so their agreement doesn't bound the error. A typical value is also unsure by about 0.2 eV (11 to 27%), from the choice of bonds. In films with a metal, a harder search moved values by up to 0.4 eV (about half their size), and a large molecule's typical ones by far more."], "members": [{"member": "Si–C", "note": "With the gas taken from the path's start, the film relaxes to a form 0.72 eV over its first, so energies over the bare film may be too high by as much, and the barrier off by as much. The path's stretches weren't all joined by saddles' own descents, so it may have a further hump.", "r²SCAN+rVV10": 1.27, "r²SCAN": 1.28, "rev-vdW-DF2": 1.69, "PBE0-D3(BJ)": 1.19}, {"member": "Si–N", "note": "M and X stay bonded.", "r²SCAN+rVV10": 0.07, "r²SCAN": 0.07, "rev-vdW-DF2": 0.09, "PBE0-D3(BJ)": 0.08}, {"member": "Si–O", "r²SCAN+rVV10": 0.89, "r²SCAN": 0.93, "rev-vdW-DF2": 0.92, "PBE0-D3(BJ)": 0.97}], "agreement": {"margin": 0.1, "all methods": {"on_each_member's_sign": {"agree": 2, "disagree": 0, "too_close_to_tell": 1}, "on_each_pair's_order": {"agree": 3, "disagree": 0}}, "r²SCAN against r²SCAN+rVV10": {"on_each_member's_sign": {"agree": 2, "disagree": 0, "too_close_to_tell": 1}, "on_each_pair's_order": {"agree": 3, "disagree": 0}, "mean_difference": 0.0167, "mean_absolute_difference_as_percent_of_the_mean_size": 2.2, "mean_absolute_difference_in_changes_between_members_as_percent_of_their_mean_size": 3.3}, "rev-vdW-DF2 against r²SCAN+rVV10": {"on_each_member's_sign": {"agree": 2, "disagree": 0, "too_close_to_tell": 1}, "on_each_pair's_order": {"agree": 3, "disagree": 0}, "mean_difference": 0.157, "mean_absolute_difference_as_percent_of_the_mean_size": 21.1, "mean_absolute_difference_in_changes_between_members_as_percent_of_their_mean_size": 33.3}, "PBE0-D3(BJ) against r²SCAN+rVV10": {"on_each_member's_sign": {"agree": 2, "disagree": 0, "too_close_to_tell": 1}, "on_each_pair's_order": {"agree": 3, "disagree": 0}, "mean_difference": 0.00333, "mean_absolute_difference_as_percent_of_the_mean_size": 7.6, "mean_absolute_difference_in_changes_between_members_as_percent_of_their_mean_size": 13.3}}}, {"quantity": "the lowest energy of reaction, in eV", "methods_and_checks": ["Plane-wave PAW DFT in VASP 6.6.1, at Γ, in periodic amorphous cells with no surface, which a learned potential quenched or annealed and DFT relaxed. The learned potential PET-MAD searched the bonds, and r²SCAN+rVV10 repeated a few. The other methods are single points at its structures. A molecule H–Y splits across a bond M–X, to give M–Y and X–H. It reacts, with no second one to help it, and energies have no zero-point term. A top is a path's highest saddle, and its barrier counts from the lowest minimum found before it, inside the film. A lowest value is among the few bonds that DFT repeated, and a typical one is a mean over about three near the potential's median. Energies over the free gas include the strain of making room in a cell of fixed volume, which a surface would spare, and which can outweigh the bonds' own energies in a dense film or for a large molecule. At a metal, Y usually ends among several cations, of which M is only one and needn't be the nearest, so a film's different bonds can give much the same products. In a silicate X may have no second Si, so that the reaction there cuts no bridge between two Si. These reactions missed our thin check against measurements: the lowest energies of reaction were about 1.1 eV (530%) too low, the measured ones lay between our lowest and typical ones, and one of three orders was wrong. In small molecules all four functionals put such tops about 0.2 eV (15%) under CCSD(T)'s, so their agreement doesn't bound the error. A typical value is also unsure by about 0.2 eV (11 to 27%), from the choice of bonds. In films with a metal, a harder search moved values by up to 0.4 eV (about half their size), and a large molecule's typical ones by far more."], "members": [{"member": "Si–C", "r²SCAN+rVV10": -2.77, "r²SCAN": -2.5, "rev-vdW-DF2": -2.26, "PBE0-D3(BJ)": -2.92}, {"member": "Si–N", "r²SCAN+rVV10": -1.14, "r²SCAN": -0.85, "rev-vdW-DF2": -0.91, "PBE0-D3(BJ)": -1.12}, {"member": "Si–O", "r²SCAN+rVV10": -0.39, "r²SCAN": -0.09, "rev-vdW-DF2": -0.31, "PBE0-D3(BJ)": -0.35}], "agreement": {"margin": 0.1, "all methods": {"on_each_member's_sign": {"agree": 2, "disagree": 0, "too_close_to_tell": 1}, "on_each_pair's_order": {"agree": 3, "disagree": 0}}, "r²SCAN against r²SCAN+rVV10": {"on_each_member's_sign": {"agree": 2, "disagree": 0, "too_close_to_tell": 1}, "on_each_pair's_order": {"agree": 3, "disagree": 0}, "mean_difference": 0.287, "mean_absolute_difference_as_percent_of_the_mean_size": 20.0, "mean_absolute_difference_in_changes_between_members_as_percent_of_their_mean_size": 1.3}, "rev-vdW-DF2 against r²SCAN+rVV10": {"on_each_member's_sign": {"agree": 3, "disagree": 0}, "on_each_pair's_order": {"agree": 3, "disagree": 0}, "mean_difference": 0.273, "mean_absolute_difference_as_percent_of_the_mean_size": 19.1, "mean_absolute_difference_in_changes_between_members_as_percent_of_their_mean_size": 18.1}, "PBE0-D3(BJ) against r²SCAN+rVV10": {"on_each_member's_sign": {"agree": 3, "disagree": 0}, "on_each_pair's_order": {"agree": 3, "disagree": 0}, "mean_difference": -0.03, "mean_absolute_difference_as_percent_of_the_mean_size": 4.9, "mean_absolute_difference_in_changes_between_members_as_percent_of_their_mean_size": 8.0}}}, {"quantity": "a typical top over the free gas, in eV", "methods_and_checks": ["Plane-wave PAW DFT in VASP 6.6.1, at Γ, in periodic amorphous cells with no surface, which a learned potential quenched or annealed and DFT relaxed. The learned potential PET-MAD searched the bonds, and r²SCAN+rVV10 repeated a few. The other methods are single points at its structures. A molecule H–Y splits across a bond M–X, to give M–Y and X–H. It reacts, with no second one to help it, and energies have no zero-point term. A top is a path's highest saddle, and its barrier counts from the lowest minimum found before it, inside the film. A lowest value is among the few bonds that DFT repeated, and a typical one is a mean over about three near the potential's median. Energies over the free gas include the strain of making room in a cell of fixed volume, which a surface would spare, and which can outweigh the bonds' own energies in a dense film or for a large molecule. At a metal, Y usually ends among several cations, of which M is only one and needn't be the nearest, so a film's different bonds can give much the same products. In a silicate X may have no second Si, so that the reaction there cuts no bridge between two Si. These reactions missed our thin check against measurements: the lowest energies of reaction were about 1.1 eV (530%) too low, the measured ones lay between our lowest and typical ones, and one of three orders was wrong. In small molecules all four functionals put such tops about 0.2 eV (15%) under CCSD(T)'s, so their agreement doesn't bound the error. A typical value is also unsure by about 0.2 eV (11 to 27%), from the choice of bonds. In films with a metal, a harder search moved values by up to 0.4 eV (about half their size), and a large molecule's typical ones by far more."], "members": [{"member": "Si–C", "note": "It's over 3 bonds. The potential found a path of this reaction's own at only 14 of 24 random bonds. A doubt at one of them: The path's stretches weren't all joined by saddles' own descents, so it may have a further hump.", "r²SCAN+rVV10": 1.68, "r²SCAN": 1.96, "rev-vdW-DF2": 1.77, "PBE0-D3(BJ)": 1.64}, {"member": "Si–N", "note": "It's over 3 bonds. The potential found a path of this reaction's own at only 11 of 24 random bonds. M and X stay bonded at 2 of them.", "r²SCAN+rVV10": 1.41, "r²SCAN": 1.74, "rev-vdW-DF2": 1.44, "PBE0-D3(BJ)": 1.46}, {"member": "Si–O", "note": "It's over 3 bonds. The potential found a path of this reaction's own at only 14 of 24 random bonds. M and X stay bonded at 2 of them. A doubt at one of them: The path's stretches weren't all joined by saddles' own descents, so it may have a further hump.", "r²SCAN+rVV10": 1.81, "r²SCAN": 2.12, "rev-vdW-DF2": 1.77, "PBE0-D3(BJ)": 1.79}], "agreement": {"margin": 0.1, "all methods": {"on_each_member's_sign": {"agree": 3, "disagree": 0}, "on_each_pair's_order": {"agree": 2, "disagree": 0, "too_close_to_tell": 1}}, "r²SCAN against r²SCAN+rVV10": {"on_each_member's_sign": {"agree": 3, "disagree": 0}, "on_each_pair's_order": {"agree": 3, "disagree": 0}, "mean_difference": 0.307, "mean_absolute_difference_as_percent_of_the_mean_size": 18.8, "mean_absolute_difference_in_changes_between_members_as_percent_of_their_mean_size": 12.5}, "rev-vdW-DF2 against r²SCAN+rVV10": {"on_each_member's_sign": {"agree": 3, "disagree": 0}, "on_each_pair's_order": {"agree": 2, "disagree": 0, "too_close_to_tell": 1}, "mean_difference": 0.0267, "mean_absolute_difference_as_percent_of_the_mean_size": 3.3, "mean_absolute_difference_in_changes_between_members_as_percent_of_their_mean_size": 32.5}, "PBE0-D3(BJ) against r²SCAN+rVV10": {"on_each_member's_sign": {"agree": 3, "disagree": 0}, "on_each_pair's_order": {"agree": 3, "disagree": 0}, "mean_difference": -0.00333, "mean_absolute_difference_as_percent_of_the_mean_size": 2.2, "mean_absolute_difference_in_changes_between_members_as_percent_of_their_mean_size": 22.5}}}, {"quantity": "a typical barrier, in eV", "methods_and_checks": ["Plane-wave PAW DFT in VASP 6.6.1, at Γ, in periodic amorphous cells with no surface, which a learned potential quenched or annealed and DFT relaxed. The learned potential PET-MAD searched the bonds, and r²SCAN+rVV10 repeated a few. The other methods are single points at its structures. A molecule H–Y splits across a bond M–X, to give M–Y and X–H. It reacts, with no second one to help it, and energies have no zero-point term. A top is a path's highest saddle, and its barrier counts from the lowest minimum found before it, inside the film. A lowest value is among the few bonds that DFT repeated, and a typical one is a mean over about three near the potential's median. Energies over the free gas include the strain of making room in a cell of fixed volume, which a surface would spare, and which can outweigh the bonds' own energies in a dense film or for a large molecule. At a metal, Y usually ends among several cations, of which M is only one and needn't be the nearest, so a film's different bonds can give much the same products. In a silicate X may have no second Si, so that the reaction there cuts no bridge between two Si. These reactions missed our thin check against measurements: the lowest energies of reaction were about 1.1 eV (530%) too low, the measured ones lay between our lowest and typical ones, and one of three orders was wrong. In small molecules all four functionals put such tops about 0.2 eV (15%) under CCSD(T)'s, so their agreement doesn't bound the error. A typical value is also unsure by about 0.2 eV (11 to 27%), from the choice of bonds. In films with a metal, a harder search moved values by up to 0.4 eV (about half their size), and a large molecule's typical ones by far more."], "members": [{"member": "Si–C", "note": "It's over 3 bonds. The potential found a path of this reaction's own at only 14 of 24 random bonds. A doubt at one of them: The path's stretches weren't all joined by saddles' own descents, so it may have a further hump.", "r²SCAN+rVV10": 2.13, "r²SCAN": 2.14, "rev-vdW-DF2": 2.17, "PBE0-D3(BJ)": 2.11}, {"member": "Si–N", "note": "It's over 3 bonds. The potential found a path of this reaction's own at only 11 of 24 random bonds. M and X stay bonded at 2 of them.", "r²SCAN+rVV10": 1.44, "r²SCAN": 1.46, "rev-vdW-DF2": 1.4, "PBE0-D3(BJ)": 1.47}, {"member": "Si–O", "note": "It's over 3 bonds. The potential found a path of this reaction's own at only 14 of 24 random bonds. M and X stay bonded at 2 of them. A doubt at one of them: The path's stretches weren't all joined by saddles' own descents, so it may have a further hump.", "r²SCAN+rVV10": 1.99, "r²SCAN": 2.02, "rev-vdW-DF2": 1.86, "PBE0-D3(BJ)": 1.98}], "agreement": {"margin": 0.1, "all methods": {"on_each_member's_sign": {"agree": 3, "disagree": 0}, "on_each_pair's_order": {"agree": 3, "disagree": 0}}, "r²SCAN against r²SCAN+rVV10": {"on_each_member's_sign": {"agree": 3, "disagree": 0}, "on_each_pair's_order": {"agree": 3, "disagree": 0}, "mean_difference": 0.02, "mean_absolute_difference_as_percent_of_the_mean_size": 1.1, "mean_absolute_difference_in_changes_between_members_as_percent_of_their_mean_size": 2.9}, "rev-vdW-DF2 against r²SCAN+rVV10": {"on_each_member's_sign": {"agree": 3, "disagree": 0}, "on_each_pair's_order": {"agree": 3, "disagree": 0}, "mean_difference": -0.0433, "mean_absolute_difference_as_percent_of_the_mean_size": 3.8, "mean_absolute_difference_in_changes_between_members_as_percent_of_their_mean_size": 24.6}, "PBE0-D3(BJ) against r²SCAN+rVV10": {"on_each_member's_sign": {"agree": 3, "disagree": 0}, "on_each_pair's_order": {"agree": 3, "disagree": 0}, "mean_difference": 0.0, "mean_absolute_difference_as_percent_of_the_mean_size": 1.1, "mean_absolute_difference_in_changes_between_members_as_percent_of_their_mean_size": 7.2}}}, {"quantity": "a typical energy of reaction, in eV", "methods_and_checks": ["Plane-wave PAW DFT in VASP 6.6.1, at Γ, in periodic amorphous cells with no surface, which a learned potential quenched or annealed and DFT relaxed. The learned potential PET-MAD searched the bonds, and r²SCAN+rVV10 repeated a few. The other methods are single points at its structures. A molecule H–Y splits across a bond M–X, to give M–Y and X–H. It reacts, with no second one to help it, and energies have no zero-point term. A top is a path's highest saddle, and its barrier counts from the lowest minimum found before it, inside the film. A lowest value is among the few bonds that DFT repeated, and a typical one is a mean over about three near the potential's median. Energies over the free gas include the strain of making room in a cell of fixed volume, which a surface would spare, and which can outweigh the bonds' own energies in a dense film or for a large molecule. At a metal, Y usually ends among several cations, of which M is only one and needn't be the nearest, so a film's different bonds can give much the same products. In a silicate X may have no second Si, so that the reaction there cuts no bridge between two Si. These reactions missed our thin check against measurements: the lowest energies of reaction were about 1.1 eV (530%) too low, the measured ones lay between our lowest and typical ones, and one of three orders was wrong. In small molecules all four functionals put such tops about 0.2 eV (15%) under CCSD(T)'s, so their agreement doesn't bound the error. A typical value is also unsure by about 0.2 eV (11 to 27%), from the choice of bonds. In films with a metal, a harder search moved values by up to 0.4 eV (about half their size), and a large molecule's typical ones by far more."], "members": [{"member": "Si–C", "note": "It's over 3 bonds. The potential found a path of this reaction's own at only 14 of 24 random bonds.", "r²SCAN+rVV10": -0.18, "r²SCAN": 0.08, "rev-vdW-DF2": 0.01, "PBE0-D3(BJ)": -0.27}, {"member": "Si–N", "note": "It's over 3 bonds. The potential found a path of this reaction's own at only 11 of 24 random bonds. M and X stay bonded at 2 of them.", "r²SCAN+rVV10": 0.93, "r²SCAN": 1.24, "rev-vdW-DF2": 0.96, "PBE0-D3(BJ)": 0.91}, {"member": "Si–O", "note": "It's over 3 bonds. The potential found a path of this reaction's own at only 14 of 24 random bonds. M and X stay bonded at 2 of them.", "r²SCAN+rVV10": 1.66, "r²SCAN": 1.97, "rev-vdW-DF2": 1.61, "PBE0-D3(BJ)": 1.62}], "agreement": {"margin": 0.1, "all methods": {"on_each_member's_sign": {"agree": 2, "disagree": 0, "too_close_to_tell": 1}, "on_each_pair's_order": {"agree": 3, "disagree": 0}}, "r²SCAN against r²SCAN+rVV10": {"on_each_member's_sign": {"agree": 2, "disagree": 0, "too_close_to_tell": 1}, "on_each_pair's_order": {"agree": 3, "disagree": 0}, "mean_difference": 0.293, "mean_absolute_difference_as_percent_of_the_mean_size": 31.8, "mean_absolute_difference_in_changes_between_members_as_percent_of_their_mean_size": 2.7}, "rev-vdW-DF2 against r²SCAN+rVV10": {"on_each_member's_sign": {"agree": 2, "disagree": 0, "too_close_to_tell": 1}, "on_each_pair's_order": {"agree": 3, "disagree": 0}, "mean_difference": 0.0567, "mean_absolute_difference_as_percent_of_the_mean_size": 9.7, "mean_absolute_difference_in_changes_between_members_as_percent_of_their_mean_size": 13.0}, "PBE0-D3(BJ) against r²SCAN+rVV10": {"on_each_member's_sign": {"agree": 3, "disagree": 0}, "on_each_pair's_order": {"agree": 3, "disagree": 0}, "mean_difference": -0.05, "mean_absolute_difference_as_percent_of_the_mean_size": 5.4, "mean_absolute_difference_in_changes_between_members_as_percent_of_their_mean_size": 3.8}}}]}